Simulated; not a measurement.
{"step": "cyclo[C(C)CHCHCHCH]* → CHCHCHCHCC*", "face": "Rh(100)", "about": "Part of a network of reactions for the thermal atomic layer deposition of Rh on itself. The slab was cut from the crystal at rev-vdW-DF2's lattice (a = 3.811 Å), and is 7.6 Å thick, with its lowest 60% of atoms held. In rev-vdW-DF2 its surface energy is 14% above that of the lowest face that was tried, (111). In rev-vdW-DF2's tests of this slab with Cl, CO and an adatom, a finer k-mesh than the energies' moved an energy of adsorption by up to 0.01 eV (0.6%), a wider cell (where the site was the same) by 0.007 eV (0.4%), and more held layers by 0.02 eV (1.1%), where the percentages are of those energies' mean size.", "method": "Plane-wave PAW DFT in our DFT code. rev-vdW-DF2 made the structures and vibrations, from starts that learned potentials proposed, and r²SCAN+rVV10, optB88-vdW and RPBE are single points on those structures. optB88-vdW is close kin to rev-vdW-DF2, so their agreement shows little, and RPBE has no dispersion, so it binds large fragments too weakly. A star marks what is adsorbed. Each fragment is alone in its cell on a clean face, where a film that grows is crowded and rough. Energies are electronic, with no zero-point energy unless they say so. The slab is Rh80, with its lowest 48 atoms held, in a cell of 1.16 nm² by 25 Å, with a dipole correction. Its k-mesh is 2×2 shifted for structures and 3×3 for energies, which are extrapolated from a Gaussian smearing of 0.2 eV. Each energy had a search for lower electronic states. rev-vdW-DF2's also tested for a magnet, and the other methods have spin only where it found one. Wavenumbers are with the slab held still, so by the reduced mass the stretch of a bond to one of its atoms is too low, by up to about half where that atom is much the lighter. Reactants and products are each at their lowest found, and apart, from runs that aren't among those timed here. Atoms count as bonded within 1.22 times the sum of their covalent radii plus 0.1 Å, and hollows of different stacking aren't told apart.", "search": "The learned potential PET-MAD began 18 scans and 40 guesses with the bonds half made, and refined the lowest, which it also tried at 24 other places. Another learned potential climbed from 32 copies of the lowest tops. DFT tried 1 of the lowest paths, and a lower one may exist. Moves between sites and conformers are taken to be faster than the step. One calculator jumped between all these structures, which is the likely cause of any warning on its trajectory's energy.", "known_errors": ["Against 15 barriers of small molecules on Ru, Rh, Ir and NiAl, derived from measurements (three are those of functionals that match molecular beams, one of them RPBE), the mean absolute error was 0.41 eV (46% of the mean size) in rev-vdW-DF2, 0.50 (55%) in r²SCAN+rVV10, 0.35 (39%) in optB88-vdW and 0.16 (18%) in RPBE. On average rev-vdW-DF2 put the 7 from the gas 0.56 eV (77%) too low, the 5 splittings on the surface 0.29 eV (31%) too low and the 3 recombinations 0.28 eV (22%) too high. In rev-vdW-DF2, 29 differences between them of over 0.2 eV (0.87 on average) were 58% off, and 86% had the right sign. So rev-vdW-DF2 missed our pass mark (0.2 eV and 25%, with differences under 50% off and 85% right in sign). RPBE met it. Trends between faces are barely tested. No measured case had a halogen, a precursor or a large ligand, or was on Mo or a silicide.", "A random 162 steps were searched again on PET-MAD alone, about three times as hard and from another seed. In rev-vdW-DF2 its top was over 0.1 eV lower (about 14% of a typical barrier) in 24, and that much higher in 11. Only 10 of the lower ones were converged saddles that lead to the products, and those were at most 0.5 eV lower.", "As a test of the program alone, VASP made r²SCAN+rVV10 single points on the same structures for 1099 steps of smaller fragments without spin. Its barriers differed from our DFT code's by a mean 0.004 eV (0.6% of their mean size), and by at most 0.03."], "outcome": "The top is a saddle that was converged on DFT's forces, with a negative curvature along its mode. DFT relaxations from its two sides gave the structures before and after it. Those could stop at 0.05 eV/Å, so either may be a shelf and no true minimum.", "top_above_the_reactants_eV": {"rev-vdW-DF2": 0.81, "r²SCAN+rVV10": 0.8, "optB88-vdW": 0.83, "RPBE": 0.82, "range": "0.03 eV, 4% of their mean size (0.03 eV without RPBE)"}, "reaction_energy_eV": {"rev-vdW-DF2": 0.12, "r²SCAN+rVV10": 0.04, "optB88-vdW": 0.1, "RPBE": 0.13, "range": "0.09 eV, of values near zero (0.08 eV without RPBE)", "signs": "agree"}, "rates": {"about": "By transition-state theory, at kT/h over the highest in free energy of the top and the two sides, with no tunnelling, diffusion or count of equivalent paths. Where two fragments meet, a constant is per site, and is to be multiplied by both coverages. The adsorbate's atoms vibrate harmonically on a rigid slab, with imaginary modes and those under 50 cm⁻¹ raised to that, which understates the entropy of what is loosely bound.", "°C": [200, 300, 400], "forward": {"rev-vdW-DF2_zero_point_change_to_the_top_eV": -0.05, "rev-vdW-DF2_prefactor_over_the_top_at_300_°C_per_s": "8.2e+12", "log10_rate_constant_per_s": {"rev-vdW-DF2": [4.8, 6.3, 7.3], "r²SCAN+rVV10": [4.9, 6.3, 7.4], "optB88-vdW": [4.6, 6.1, 7.1], "RPBE": [4.7, 6.2, 7.2], "range": [0.3, 0.2, 0.3], "range_without_RPBE": [0.3, 0.2, 0.3]}}, "backward": {"rev-vdW-DF2_zero_point_change_to_the_top_eV": -0.04, "rev-vdW-DF2_prefactor_over_the_top_at_300_°C_per_s": "9.4e+12", "log10_rate_constant_per_s": {"rev-vdW-DF2": [6.1, 7.3, 8.2], "r²SCAN+rVV10": [5.3, 6.6, 7.6], "optB88-vdW": [5.5, 6.9, 7.8], "RPBE": [5.9, 7.2, 8.1], "range": [0.8, 0.7, 0.6], "range_without_RPBE": [0.8, 0.7, 0.6]}}}, "in_rev-vdW-DF2": {"apart": {"cyclo[C(C)CHCHCHCH]*": "C to 4 Rh; C to 2 Rh; C to 1 Rh (×4)", "CHCHCHCHCC*": "C to 4 Rh; C to 2 Rh (×2); C to 1 Rh (×3)"}, "along_the_path": {"before": {"eV_against_the_top_on_the_structures_mesh": -0.78, "parting_C2–C9_Å": 1.48, "bonded": "C to 4 Rh; C to 2 Rh; C to 1 Rh (×4)"}, "top": {"eV_against_the_top_on_the_structures_mesh": 0.0, "parting_C2–C9_Å": 1.96, "bonded": "C to 4 Rh; C to 2 Rh (×2); C to 1 Rh (×3)"}, "after": {"eV_against_the_top_on_the_structures_mesh": -0.69, "parting_C2–C9_Å": 2.67, "bonded": "C to 4 Rh; C to 2 Rh (×2); C to 1 Rh (×3)"}}, "at_the_top": {"bonds_to_the_slab_Å": {"C1–Rh(s)": [2.01, 2.05, 2.28, 2.38], "C2–Rh(s)": [2.17, 2.2], "C3–Rh(s)": [2.11], "C5–Rh(s)": [2.17], "C7–Rh(s)": [2.2], "C9–Rh(s)": [2.07, 2.23]}, "own_bonds_Å": {"C1–C2": 1.41, "C2–C3": 1.45, "C3–C5": 1.46, "C5–C7": 1.46, "C7–C9": 1.44}, "bader_charge_e": -0.63, "bader_charges_e": {"C1": -0.32, "C2": -0.19, "C3": -0.05, "C5": -0.07, "C7": -0.07, "C9": -0.2}, "work_function_eV": {"clean": 5.37, "with_it": 4.71}, "d_band_centre_of_the_bonded_atoms_when_clean_eV": -1.69, "largest_move_of_a_slab_atom_Å": 0.14, "wavenumbers_cm-1": "399i 113 165 286 328 355 397 439 459 526 554 587 727 755 778 825 877 916 955 1019 1065 1145 1220 1294 1313 1333 3024 3040 3049 3059", "structure_Å": "C1 0.00 0.00 1.09; C2 -1.28 -0.05 1.68; C3 -2.06 -1.22 2.05; H4 -1.59 -2.04 2.61; C5 -3.50 -1.00 2.10; H6 -4.12 -1.66 2.71; C7 -3.80 0.43 2.09; H8 -4.61 0.80 2.73; C9 -2.70 1.30 1.77; H10 -2.53 2.19 2.38; Rh(s) -1.53 -1.47 0.02; Rh(s) -1.50 1.39 0.08; Rh(s) 1.17 -1.37 0.11; Rh(s) 1.17 1.32 0.11; Rh(s) -4.19 -1.39 0.09; Rh(s) -4.22 1.35 0.14"}}, "run_times": ["a search for a fragment's poses with the learned potential PET-MAD (90 atoms): 716 s on 16 vCPUs (Intel Xeon).", "a search for a step's saddles with the learned potential PET-MAD (90 atoms): 804 s on 16 vCPUs (Intel Xeon).", "rev-vdW-DF2 search for a saddle and its ends in our DFT code, with the learned potential PET-MAD choosing the steps (90 atoms): 358 s on 16 vCPUs (AMD EPYC).", "rev-vdW-DF2 relaxation of a slab in our DFT code (80 atoms): 67 s on 16 vCPUs (Intel Xeon).", "rev-vdW-DF2 single point on a slab in our DFT code, with a search for lower electronic states, 3 runs (80 to 90 atoms): 36 to 509 s each on 16 vCPUs (AMD EPYC, Intel Xeon).", "r²SCAN+rVV10 single point on a slab in our DFT code, with a search for lower electronic states, 2 runs (80 to 90 atoms): 157 to 192 s each on 16 vCPUs (AMD EPYC).", "optB88-vdW single point on a slab in our DFT code, with a search for lower electronic states, 2 runs (80 to 90 atoms): 109 to 129 s each on 16 vCPUs (Intel Xeon).", "RPBE single point on a slab in our DFT code, with a search for lower electronic states, 2 runs (80 to 90 atoms): 59 to 153 s each on 16 vCPUs (AMD EPYC, Intel Xeon).", "searches for saddles and their ends with a learned potential, and not DFT (90 atoms): 19 s on one shared H100.", "rev-vdW-DF2 force constants of an adsorbate by finite differences in our DFT code, 2 runs (90 atoms): 659 to 795 s each on 16 vCPUs (AMD EPYC, Intel Xeon)."]}